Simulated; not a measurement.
{"compound": "Fe(C17H23)2", "formula": "C34H46Fe", "g_per_mol": 510.6, "ligands_with_charges_guessed_from_their_bond_lengths": {"C17H23": "CC(C)(C)c1c[c-](C(C)(C)C)c2ccccc12, bound by 5 C"}, "crystal": "The start is a measured structure (at 100 K, Maekawa et al., 2012, doi:10.1039/c2dt31136d; COD 7030240). As it's used here, it's in P2_1/c and is made of molecules, with 4 C34H46Fe in a primitive cell.", "method": "Plane-wave PAW DFT in VASP 6.6.1, at 520 eV, without spin–orbit coupling. rev-vdW-DF2 relaxed the crystal, with its cell and in its starting symmetry unless a mode at Γ proved clearly unstable, and the free molecule. r²SCAN-D4, r²SCAN+rVV10 and, in all but the dearest crystals, PBE0-D4 are single points on those structures. The compound is taken to stay this crystal and to evaporate whole: melting, other crystal forms, the loss of a ligand and decomposition weren't calculated, so a value doesn't show that it can be sublimed. Each molecule is in a cube that keeps it over 9 Å from its images, with a dipole correction. The crystal's k-mesh is 2×1×1 for its energies, in a primitive cell of 9.6×17.6×18.2 Å, and repeats over at least 10.5 Å for its relaxation. PBE0's exact exchange is cut off at 7 Å in both phases. No larger or smaller molecule was tried in the vapour. Its vibrations weren't calculated, so it has no vapour pressure, and the crystal's stability is untested.", "known_errors": ["In a check against measurements, rev-vdW-DF2 met our marks for enthalpies and temperatures, but missed our mark for changes between like compounds. They're mostly halides, carbonyls, cyclopentadienyls and β-diketonates, with no amide or alkoxide. Some vibrations, single points and gases' shapes were redone after its first scores.", "On 69 measured crystals the enthalpy's mean error was 13% in rev-vdW-DF2, 13% in r²SCAN-D4, 19% in r²SCAN+rVV10 and 11% in PBE0-D4, with biases of +8%, +3%, +17% and +3%. Part of that is the measurements', as two of one compound differ by 13% on average, in the 39 that have several. In rev-vdW-DF2 the change between 92 like pairs was off by 14 kJ/mol (81% of its mean size), with the right sign in 40 of the 53 changes of 10 kJ/mol or more.", "On 29, the kelvins at which a measured pressure is reached were off by 8%, 12%, 8% and 12%, in that order of methods, and the pressures by a mean 1.0, 1.6, 1.0 and 1.7 powers of ten. For the 16 metal-organics, hypothetical packings included, log10 of the calculated pressure over the measured one averaged +1.2, +1.9, +0.1 and +2.4, and 9 M(acac)3's entropies of sublimation were 12 to 20% too high, which r²SCAN+rVV10's high enthalpies offset.", "Hypothetical packings were off by 24% in 25 enthalpies and 15% in 6 temperatures, in rev-vdW-DF2. The worst temperature, ZrBr4's, was off by -44%.", "A second DFT program, our DFT code, repeated 44 early crystals' static energies on the same structures. It differed by a mean 1.5% in r²SCAN+rVV10, but was always lower in rev-vdW-DF2: by 4 to 7% for compounds with carbon, and by up to 18% for halides.", "In small crystals, 680 eV (six tested) or finer grids (five) moved the static energies by 0.6% at most. Another 3 Å on the least vacuum and the mesh's least repeat (eleven) moved them by up to 0.3%, or 2% in SbI3. A larger cell for the vibrations moved six crystals' entropies by up to 1.6%, and their lowest optical modes by up to 7%, but in 39 whose first cell had forces of over 0.04 eV/Å it moved the entropy by up to 6%, and in 17 of those a low mode by 10 to 58%. ", "For a random 30 early molecules of over 35 atoms, a longer search of the gas's shapes, from another seed, gained at most 0.6 kJ/mol (0.3% of the static energy). "], "spin": {"net_unpaired_electrons": "0", "about": "The lowest that was found in r²SCAN, for the molecule in its starting shape. It's held in both phases, with the crystal's molecules parallel.", "others_in_kJ_per_mol_above_it": {"2": 77, "4": 143}}, "sublimation": [{"change": "Fe(C17H23)2, crystal → Fe(C17H23)2, gas", "static_energy_kJ_per_mol": {"rev-vdW-DF2": 149.7, "r²SCAN-D4": 131.3, "r²SCAN+rVV10": 156.8, "PBE0-D4": 125.1, "range": "31.7 kJ/mol, 23% of their mean size"}, "enthalpy_at_298_K_kJ_per_mol_guessed_as_2RT_less": {"rev-vdW-DF2": 144.8, "r²SCAN-D4": 126.4, "r²SCAN+rVV10": 151.9, "PBE0-D4": 120.2, "range": "31.7 kJ/mol, 23% of their mean size"}}], "parts_of_the_first_static_energy_kJ_per_mol": {"parting_the_rigid_molecules_in_rev-vdW-DF2": 156.4, "their_relaxing_in_the_gas_in_rev-vdW-DF2": -6.6, "the_D4_term_of_r²SCAN-D4": 99.8, "the_D4_term_of_PBE0-D4": 153.3}, "in_rev-vdW-DF2": {"mean_bonds_Å": {"measured": {"Fe–C": 2.112}, "relaxed_crystal": {"Fe–C": 2.099}, "gas": {"Fe–C": 2.09}}, "crystal": {"density_g_per_cm3": 1.238, "short_contacts_between_molecules_Å": {"C···H": 2.65, "H···H": 2.14, "C···C": 3.51}, "space_group": "P2_1/c", "hall_symbol": "-P 2ybc", "cell_Å_and_degrees": [18.218, 9.589, 17.607, 90.0, 117.04, 90.0], "fractional_sites": "Fe 0.2371 0.3421 0.0238; C 0.0486 0.6220 0.9478; C 0.1148 0.7138 0.9611; C 0.1346 0.1194 0.1525; C 0.1665 0.0083 0.1226; C 0.0530 0.4820 0.9332; C 0.1856 0.6655 0.9606; C 0.1636 0.2534 0.1581; C 0.2281 0.0310 0.0995; C 0.0183 0.2073 0.7781; C 0.1296 0.0394 0.8662; C 0.0378 0.1408 0.9238; C 0.3883 0.5819 0.9936; C 0.3633 0.3983 0.8824; C 0.2831 0.6174 0.8420; C 0.3223 0.4988 0.2926; C 0.3306 0.6508 0.1801; C 0.1935 0.5925 0.1719; C 0.4752 0.2138 0.1062; C 0.3717 0.0352 0.0189; C 0.4343 0.0283 0.1790; C 0.0830 0.1706 0.8698; C 0.3222 0.5086 0.9142; C 0.2807 0.5361 0.1967; C 0.4024 0.1251 0.0999; C 0.2188 0.3077 0.9013; C 0.3468 0.3591 0.1323; C 0.1241 0.4281 0.9292; C 0.1922 0.5214 0.9438; C 0.2295 0.2811 0.1377; C 0.2628 0.1672 0.1082; C 0.1421 0.2929 0.9047; C 0.2525 0.4448 0.9280; C 0.2807 0.4030 0.1497; C 0.3357 0.2170 0.1035; H 0.9932 0.6644 0.9482; H 0.1087 0.8245 0.9717; H 0.0868 0.0974 0.1721; H 0.1416 0.9033 0.1182; H 0.0006 0.4149 0.9212; H 0.2347 0.7386 0.9688; H 0.1386 0.3361 0.1819; H 0.2529 0.9431 0.0789; H 0.9840 0.3023 0.7776; H 0.9735 0.1213 0.7505; H 0.0475 0.2248 0.7362; H 0.1597 0.0549 0.8249; H 0.1774 0.0105 0.9302; H 0.0866 0.9512 0.8401; H 0.0784 0.1552 0.9921; H 0.0150 0.0326 0.9140; H 0.9838 0.2092 0.9056; H 0.3613 0.6577 0.0207; H 0.4313 0.6387 0.9764; H 0.4244 0.5067 0.0439; H 0.3883 0.3102 0.9270; H 0.4148 0.4462 0.8752; H 0.3193 0.3567 0.8197; H 0.2335 0.5697 0.7848; H 0.3305 0.6565 0.8248; H 0.2572 0.7071 0.8607; H 0.2873 0.4161 0.3051; H 0.3247 0.5903 0.3315; H 0.3856 0.4601 0.3135; H 0.3949 0.6194 0.2004; H 0.3314 0.7458 0.2157; H 0.3023 0.6771 0.1119; H 0.1555 0.5928 0.1025; H 0.1979 0.7002 0.1956; H 0.1614 0.5316 0.2007; H 0.4552 0.2913 0.0546; H 0.5055 0.2694 0.1676; H 0.5218 0.1464 0.1010; H 0.3544 0.1006 0.9620; H 0.3177 0.9716 0.0086; H 0.4211 0.9635 0.0235; H 0.4560 0.0906 0.2380; H 0.4862 0.9645 0.1826; H 0.3860 0.9572 0.1768; H 0.2478 0.2261 0.8816; H 0.3982 0.4249 0.1398"}, "gas": {"Fe(C17H23)2": {"search": "The learned potential OrbMol-v2 relaxed 32 shaken starts, with any groups turned, and no other isomer tried. DFT relaxed the shape that it has in the crystal's start, and the potential's lowest. They ended within 0.3 kJ/mol.", "ligand_atoms_at_bonding_distance": "Fe has 10 C", "dipole_D": 0.62, "structure_Å": "Fe -0.048 0.033 0.011; C 2.018 -2.927 1.775; C 1.574 -2.241 2.943; C 2.724 -0.345 -2.872; C 1.616 0.040 -3.681; C 1.351 -2.804 0.579; C 0.487 -1.403 2.901; C 2.770 -0.040 -1.532; C 0.538 0.696 -3.138; C 0.261 -3.055 -2.484; C -1.812 -3.904 -1.358; C -1.914 -1.870 -2.811; C -3.741 0.518 1.687; C -2.862 -1.069 3.382; C -1.848 1.222 3.159; C 3.588 0.399 1.593; C 3.376 2.825 0.996; C 1.949 1.846 2.803; C -2.128 3.532 -0.329; C -2.627 1.866 -2.124; C -0.938 3.691 -2.502; C -1.048 -2.632 -1.795; C -2.456 0.042 2.384; C 2.595 1.564 1.437; C -1.514 2.698 -1.465; C -1.838 -0.969 0.044; C 0.296 2.033 0.313; C 0.167 -2.009 0.506; C -0.251 -1.262 1.686; C 1.710 0.714 -0.941; C 0.551 1.054 -1.755; C -0.832 -1.810 -0.531; C -1.492 -0.582 1.380; C 1.538 1.323 0.367; C -0.351 1.854 -0.954; H 2.905 -3.562 1.835; H 2.119 -2.377 3.880; H 3.551 -0.893 -3.329; H 1.622 -0.205 -4.746; H 1.712 -3.341 -0.297; H 0.158 -0.897 3.809; H 3.630 -0.345 -0.939; H -0.295 0.991 -3.778; H 0.967 -2.219 -2.563; H 0.043 -3.419 -3.501; H 0.751 -3.881 -1.948; H -1.239 -4.466 -0.603; H -2.791 -3.647 -0.924; H -1.979 -4.564 -2.226; H -2.891 -1.587 -2.392; H -2.103 -2.511 -3.688; H -1.403 -0.961 -3.154; H -3.530 1.243 0.889; H -4.403 1.006 2.420; H -4.294 -0.326 1.246; H -3.277 -1.937 2.845; H -3.632 -0.690 4.074; H -2.008 -1.420 3.979; H -0.899 0.957 3.644; H -2.549 1.555 3.943; H -1.655 2.074 2.492; H 4.157 0.521 2.530; H 4.322 0.381 0.775; H 3.075 -0.570 1.628; H 3.831 2.677 0.004; H 4.182 3.044 1.716; H 2.712 3.702 0.942; H 1.266 2.708 2.768; H 2.734 2.075 3.542; H 1.389 0.970 3.157; H -2.476 2.901 0.501; H -1.403 4.257 0.072; H -2.994 4.098 -0.709; H -3.379 2.536 -2.571; H -3.133 1.231 -1.384; H -2.242 1.211 -2.918; H -0.540 3.178 -3.389; H -0.121 4.282 -2.059; H -1.726 4.388 -2.834; H -2.749 -0.670 -0.466; H -0.100 2.636 1.125"}}}, "run_times": ["r²SCAN single point on a molecule, to choose its spin, in VASP, 3 runs (81 atoms): 93 to 175 s each on 32 vCPUs (AMD EPYC).", "rev-vdW-DF2 relaxation of a crystal and its cell in VASP (324 atoms): 3,104 s on 32 vCPUs (AMD EPYC).", "single points on a crystal, up to r²SCAN+rVV10, in VASP (324 atoms): 2,428 s on 32 vCPUs (AMD EPYC).", "single points on a crystal, up to PBE0, in VASP (324 atoms): 11,444 s on 32 vCPUs (AMD EPYC).", "rev-vdW-DF2 single point on a molecule in its crystal's shape, in VASP (81 atoms): 242 s on 32 vCPUs (AMD EPYC).", "a search of a molecule's shapes, with the learned potential OrbMol-v2 (81 atoms): 375 s on 8 vCPUs (Intel Xeon).", "rev-vdW-DF2 relaxation of a molecule in VASP, 2 runs (81 atoms): 759 to 1,115 s each on 32 vCPUs (AMD EPYC).", "single points on a molecule, up to r²SCAN+rVV10, in VASP (81 atoms): 591 s on 32 vCPUs (AMD EPYC).", "single points on a molecule, up to PBE0, in VASP (81 atoms): 604 s on 32 vCPUs (AMD EPYC)."]}